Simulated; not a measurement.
{"material": "amorphous SiO₂/largely crystalline HfO₂ with an oxide layer of 50% Eu and 50% Rb", "family": "dipole layers between amorphous silica and largely crystalline hafnia", "design": {"dopant": "Eu", "codopant": "Rb", "share": 50}, "added_cations_1e14_per_cm2": {"Eu": 3.63, "Rb": 3.63}, "method": "Learned potentials made this structure. NEP89 quenched the two films, and PET-MAD relaxed them, and then, with every mass set to 25 u, melted the middle of the stack at 5000 K, held it at 3200 K for 4.5 ps, cooled it to 1400 K in 9 ps and then to 100 K, and relaxed it. r²SCAN in VASP at 420 eV (PAW, Γ point, dipole correction) then relaxed it for up to 12 steps, towards 0.12 eV/Å. Atoms tagged 0 stayed where the potentials put them, and those tagged 2 moved as one body. A threshold shift is the vacuum step of a blank, which is the same stack with a layer of HfO₂, less this stack's. The learned potential is poor for open 4f shells, so it melted Y in place of Eu, and only the DFT relaxation tells the two apart. There Eu is trivalent, with its 4f electrons held in the core, so their levels are left out of the gap. Our DFT code has no PAW file of Eu, Gd or Yb with 4f in the core, so VASP calculated these cells. The undoped ones are our DFT code's.", "check_against_measurements": "This method missed its check: for six elements, differences between mean shifts were 0.32 V off, where 0.25 was allowed and predicting no change gives 0.44. That supports a large change's direction, and not its size. The other quantities are unchecked. No measured shift was compared for Eu. No measured shift was compared for Rb.", "limits": "There is no silicon channel, gate metal or fixed charge, and the layer was put at the interface by hand. The potentials have no explicit long-range electrostatics. PET-MAD's energies favour large dipoles more than r²SCAN's do, so it probably exaggerates differences between layers. The slab's free faces can set its gap. The melt's height is fixed by an assumed volume for each oxide, which the added thickness mostly repeats.", "note": "This is one small glass. Its step scatters from glass to glass by 0.6 to 1.2 V, depending on the layer, so only the mean of many is a prediction. A state's shares are of its weight inside VASP's PAW spheres, and another division would give other shares.", "zero_of_the_shifts": "The blank only adds HfO₂ to HfO₂, which should shift nothing, yet its vacuum step lies 0.26 ± 0.05 V from that of the stack with no layer, for an unknown cause. So the zero of these shifts is unsure by about that much, and those from the blank were mostly more negative than the measured ones.", "threshold_shift_of_all_cells_V": {"mean": -1.35, "standard_error": 0.097, "cells": 124, "mean_from_the_stack_with_no_layer": -1.085}, "r2SCAN": {"vacuum_step_hafnia_less_silica_eV": -1.139, "slab_gap_eV": 3.653, "highest_filled_state_shares": {"O": 0.96, "Si": 0.03, "Hf": 0.0, "Eu": 0.0, "Rb": 0.01}, "lowest_empty_state_shares": {"O": 0.14, "Si": 0.0, "Hf": 0.84, "Eu": 0.01, "Rb": 0.0}, "threshold_shift_V": 0.391, "largest_force_left_eV_per_angstrom": 0.709, "dopants": {"Eu": {"effective_coordination_number": 5.26, "oxygen_bond_angstrom": 2.3, "share_of_its_oxygens_on_Si": 0.11, "share_of_its_oxygens_on_Hf": 0.89}, "Rb": {"effective_coordination_number": 5.92, "oxygen_bond_angstrom": 2.976, "share_of_its_oxygens_on_Si": 0.64, "share_of_its_oxygens_on_Hf": 0.45}}, "Si_O_Si_bridges": 45, "oxygens_on_one_Si": 6, "O_O_bonds": 0}, "structure_from_the_learned_potentials": {"cell_angstrom": [10.5, 10.5, 29.0], "elements": "O Si Si O Si Si O O O O O O O O Si Si O Si O O Si O Si O O O O O O O O O Si Si Si Si O Si O O O O O O O O O Si Si Si O O Si O Si Si Si O O Si O Si O O O O O O O O Si O O O O Hf O Hf Hf O O Hf O O Hf O O O O O O O O O Hf O O O O Hf Hf O Hf Hf Hf O O Hf O Hf O O Hf Hf Hf O Hf O Hf Hf O Hf O O O O O O O O O O O O Hf O O Hf O O Hf Hf O O Eu O O O Eu O O Eu Rb O Rb Rb Eu O Rb O", "tags": "0011110101001001111010101000011110000011100111111000010001011110000010012121122121112112222211121212122112222122222112121111111221211112222112121111111111111111", "positions_angstrom": [[3.792, 8.636, 7.58], [7.759, 6.128, 5.847], [9.767, 1.333, 9.478], [5.832, 9.182, 12.191], [0.036, 8.781, 8.886], [2.316, 9.353, 10.913], [2.529, 9.743, 5.651], [4.102, 5.074, 9.753], [0.84, 8.974, 7.454], [9.651, 7.392, 8.949], [9.82, 1.981, 7.983], [0.315, 0.647, 5.963], [1.185, 8.589, 10.04], [5.934, 2.507, 5.557], [5.158, 8.145, 8.321], [6.191, 0.297, 11.895], [8.264, 2.464, 14.59], [3.17, 1.258, 9.031], [1.97, 2.044, 12.737], [5.305, 6.587, 7.939], [0.865, 1.084, 12.104], [7.894, 6.068, 7.458], [5.786, 4.902, 12.425], [7.062, 10.428, 5.511], [6.403, 3.068, 9.501], [6.581, 5.103, 5.399], [7.075, 1.338, 7.709], [5.059, 8.904, 5.274], [7.426, 7.683, 5.438], [5.25, 8.256, 9.896], [3.37, 8.314, 11.632], [6.336, 0.546, 10.262], [7.722, 3.651, 10.234], [0.003, 4.905, 5.986], [1.467, 10.311, 6.736], [2.9, 5.617, 5.78], [6.392, 8.9, 7.579], [5.436, 4.038, 5.864], [4.442, 3.976, 12.025], [5.442, 6.53, 12.02], [8.691, 2.299, 10.296], [0.161, 3.307, 5.833], [8.515, 2.015, 5.66], [7.12, 4.342, 11.587], [1.455, 10.035, 12.141], [0.529, 1.412, 10.529], [3.089, 2.627, 9.905], [8.622, 1.075, 13.877], [6.093, 1.555, 8.977], [7.073, 1.446, 6.09], [10.377, 5.223, 7.585], [4.625, 1.343, 8.288], [3.629, 8.592, 5.944], [8.642, 4.859, 9.6], [6.535, 8.962, 5.94], [9.963, 1.967, 6.363], [4.356, 5.309, 8.204], [1.924, 4.644, 11.311], [9.2, 5.596, 5.265], [3.253, 4.078, 10.759], [3.108, 10.482, 10.075], [4.984, 7.988, 11.454], [9.659, 10.163, 9.25], [1.372, 5.433, 5.312], [4.016, 4.548, 5.193], [2.956, 5.472, 7.406], [5.168, 4.098, 7.48], [2.117, 0.875, 7.81], [10.033, 1.156, 13.014], [3.246, 7.139, 5.372], [9.157, 5.873, 8.438], [7.589, 0.484, 12.728], [4.186, 7.457, 23.807], [9.691, 10.259, 18.343], [0.689, 10.272, 23.762], [5.861, 2.728, 19.233], [4.273, 3.58, 20.148], [0.688, 3.652, 22.272], [4.189, 8.903, 22.285], [10.386, 6.324, 18.638], [5.94, 5.067, 21.79], [2.223, 9.768, 19.673], [7.908, 9.167, 20.138], [8.989, 8.064, 17.281], [4.188, 3.651, 22.274], [8.144, 6.361, 19.759], [9.302, 4.364, 17.371], [5.94, 10.317, 21.8], [0.688, 5.017, 23.747], [7.686, 10.271, 23.761], [7.69, 5.018, 23.747], [2.438, 5.066, 21.791], [4.863, 9.282, 17.23], [0.798, 4.101, 20.069], [2.665, 4.801, 19.537], [7.686, 2.213, 23.803], [7.153, 1.173, 19.626], [7.686, 7.458, 23.806], [4.19, 6.537, 16.259], [5.937, 6.313, 23.377], [6.197, 5.757, 19.628], [4.186, 2.211, 23.805], [0.688, 8.905, 22.287], [10.116, 9.71, 16.37], [4.0, 7.515, 18.014], [2.439, 2.537, 21.99], [9.438, 7.79, 21.995], [7.688, 8.904, 22.286], [9.437, 10.317, 21.805], [9.332, 7.955, 19.233], [5.937, 7.79, 21.994], [2.437, 10.318, 21.803], [9.437, 6.312, 23.377], [9.436, 1.07, 23.386], [2.438, 6.313, 23.377], [1.157, 5.346, 15.604], [8.993, 0.689, 19.917], [0.688, 2.214, 23.802], [9.388, 4.619, 19.393], [5.937, 1.066, 23.384], [5.003, 1.308, 18.217], [10.128, 6.327, 16.5], [0.988, 0.66, 16.365], [2.43, 6.103, 18.054], [9.636, 2.403, 19.226], [3.614, 3.58, 15.024], [7.519, 3.874, 20.154], [9.437, 2.538, 21.991], [4.192, 10.269, 23.759], [6.03, 7.457, 18.586], [4.189, 5.017, 23.747], [4.084, 9.085, 20.085], [0.339, 8.088, 15.525], [4.202, 6.2, 19.751], [3.726, 2.156, 13.662], [9.439, 5.066, 21.79], [5.936, 2.538, 21.991], [7.687, 3.652, 22.273], [2.438, 7.792, 21.995], [2.418, 8.929, 17.896], [2.933, 4.949, 16.296], [2.438, 1.068, 23.385], [6.12, 4.359, 18.041], [0.688, 7.458, 23.806], [5.945, 9.778, 19.134], [3.694, 0.671, 14.863], [2.097, 1.026, 18.92], [2.566, 3.591, 17.807], [7.495, 4.231, 15.663], [5.099, 1.286, 12.477], [6.17, 4.802, 13.97], [0.755, 2.302, 17.814], [9.453, 8.346, 12.867], [8.675, 5.918, 15.23], [2.837, 8.418, 14.473], [6.594, 7.964, 15.457], [3.421, 0.404, 16.953], [0.509, 8.862, 20.196], [0.093, 4.308, 13.128], [8.831, 10.35, 14.963]]}, "structure_after_r2SCAN": {"cell_angstrom": [10.5, 10.5, 29.0], "elements": "O Si Si O Si Si O O O O O O O O Si Si O Si O O Si O Si O O O O O O O O O Si Si Si Si O Si O O O O O O O O O Si Si Si O O Si O Si Si Si O O Si O Si O O O O O O O O Si O O O O Hf O Hf Hf O O Hf O O Hf O O O O O O O O O Hf O O O O Hf Hf O Hf Hf Hf O O Hf O Hf O O Hf Hf Hf O Hf O Hf Hf O Hf O O O O O O O O O O O O Hf O O Hf O O Hf Hf O O Eu O O O Eu O O Eu Rb O Rb Rb Eu O Rb O", "tags": "0011110101001001111010101000011110000011100111111000010001011110000010012121122121112112222211121212122112222122222112121111111221211112222112121111111111111111", "positions_angstrom": [[3.792, 8.636, 7.58], [7.759, 6.128, 5.847], [9.729, 1.31, 9.462], [5.766, 9.198, 12.167], [0.005, 8.783, 8.864], [2.285, 9.361, 10.864], [2.529, 9.743, 5.651], [4.052, 5.126, 9.746], [0.84, 8.974, 7.454], [9.628, 7.391, 8.941], [9.82, 1.981, 7.983], [0.315, 0.647, 5.963], [1.171, 8.596, 9.985], [5.934, 2.507, 5.557], [5.158, 8.145, 8.321], [6.308, 0.241, 11.794], [8.162, 2.077, 14.591], [3.161, 1.272, 9.011], [2.071, 2.029, 12.492], [5.305, 6.587, 7.939], [0.887, 1.051, 12.049], [7.894, 6.068, 7.458], [5.672, 4.887, 12.324], [7.062, 10.428, 5.511], [6.362, 3.031, 9.508], [6.581, 5.103, 5.399], [7.075, 1.338, 7.709], [5.059, 8.904, 5.274], [7.426, 7.683, 5.438], [5.326, 8.253, 9.882], [3.343, 8.283, 11.489], [6.379, 0.437, 10.157], [7.683, 3.641, 10.203], [0.003, 4.905, 5.986], [1.467, 10.311, 6.736], [2.9, 5.617, 5.78], [6.392, 8.9, 7.579], [5.436, 4.038, 5.864], [4.328, 3.974, 11.912], [5.373, 6.532, 12.003], [8.664, 2.301, 10.28], [0.161, 3.307, 5.833], [8.515, 2.015, 5.66], [7.047, 4.399, 11.513], [1.421, 9.989, 12.106], [0.502, 1.352, 10.478], [3.038, 2.677, 9.806], [8.698, 0.804, 13.755], [6.09, 1.519, 8.965], [7.073, 1.446, 6.09], [10.377, 5.223, 7.585], [4.625, 1.343, 8.288], [3.629, 8.592, 5.944], [8.626, 4.844, 9.584], [6.535, 8.962, 5.94], [9.963, 1.967, 6.363], [4.356, 5.309, 8.204], [1.793, 4.649, 11.196], [9.2, 5.596, 5.265], [3.14, 4.112, 10.671], [3.104, 10.526, 10.091], [4.957, 7.995, 11.413], [9.6, 10.145, 9.196], [1.372, 5.433, 5.312], [4.016, 4.548, 5.193], [2.956, 5.472, 7.406], [5.168, 4.098, 7.48], [2.117, 0.875, 7.81], [10.096, 1.263, 12.983], [3.246, 7.139, 5.372], [9.157, 5.873, 8.438], [7.767, 0.285, 12.492], [3.681, 7.303, 23.254], [9.399, 10.384, 17.658], [0.184, 10.117, 23.21], [5.413, 2.54, 18.825], [3.784, 3.481, 19.617], [0.183, 3.497, 21.72], [3.684, 8.749, 21.732], [10.08, 6.028, 18.512], [5.435, 4.912, 21.238], [1.723, 9.693, 19.118], [7.491, 8.959, 19.563], [8.985, 7.83, 16.952], [3.682, 3.496, 21.722], [7.604, 6.099, 19.143], [9.17, 4.134, 16.997], [5.435, 10.162, 21.248], [0.182, 4.862, 23.194], [7.181, 10.116, 23.209], [7.185, 4.864, 23.195], [1.933, 4.911, 21.239], [4.256, 9.101, 16.72], [0.331, 3.787, 19.622], [2.08, 4.66, 18.99], [7.18, 2.059, 23.25], [6.73, 0.993, 19.144], [7.18, 7.303, 23.253], [3.787, 6.31, 15.831], [5.432, 6.159, 22.824], [5.644, 5.563, 19.074], [3.681, 2.057, 23.253], [0.183, 8.75, 21.735], [10.249, 9.371, 16.061], [3.431, 7.364, 17.475], [1.934, 2.382, 21.437], [8.933, 7.636, 21.443], [7.183, 8.75, 21.733], [8.932, 10.162, 21.253], [8.93, 7.608, 18.882], [5.432, 7.636, 21.442], [1.932, 10.163, 21.25], [8.932, 6.157, 22.825], [8.931, 0.915, 22.834], [1.932, 6.158, 22.824], [0.884, 4.855, 15.084], [8.569, 0.462, 19.329], [0.183, 2.059, 23.249], [8.932, 4.36, 19.019], [5.432, 0.911, 22.831], [4.622, 1.139, 17.77], [10.09, 6.039, 16.19], [0.834, 0.526, 15.747], [1.824, 5.94, 17.399], [9.096, 2.248, 18.804], [3.659, 3.125, 14.991], [7.021, 3.677, 19.671], [8.932, 2.384, 21.439], [3.687, 10.115, 23.206], [5.481, 7.265, 18.052], [3.684, 4.862, 23.195], [3.527, 8.901, 19.525], [0.281, 7.677, 15.139], [3.627, 6.026, 19.125], [3.825, 2.042, 13.388], [8.933, 4.911, 21.237], [5.431, 2.383, 21.438], [7.181, 3.498, 21.72], [1.933, 7.637, 21.442], [1.705, 8.826, 17.316], [2.642, 4.646, 15.846], [1.932, 0.913, 22.832], [5.714, 4.127, 17.562], [0.183, 7.303, 23.254], [5.461, 9.595, 18.621], [3.669, 0.355, 14.234], [1.644, 0.94, 18.425], [2.087, 3.418, 17.37], [7.327, 3.965, 15.476], [5.416, 1.43, 12.357], [5.974, 4.693, 13.869], [0.151, 2.113, 17.223], [9.238, 7.87, 12.652], [8.559, 5.705, 14.987], [2.737, 8.188, 14.116], [6.388, 7.667, 15.239], [3.071, 0.475, 16.332], [-0.015, 8.824, 19.667], [-0.257, 4.134, 12.708], [8.95, 9.936, 14.63]]}, "run_times": ["melt and quench of 2 cells with the learned potential PET-MAD, 64 runs (160 atoms): 1,997 to 6,272 s each on 4 vCPUs (AMD EPYC, Intel Xeon).", "r²SCAN relaxation in VASP, 124 runs (160 atoms): 859 to 5,820 s each on 16 vCPUs (AMD EPYC, Intel Xeon).", "HSE06 single point in VASP, 4 runs (160 atoms): 1,174 to 1,704 s each on 16 vCPUs (AMD EPYC).", "r²SCAN relaxation in VASP, with no result as it passed its time limit: 24,004 s on 16 vCPUs (AMD EPYC)."]}